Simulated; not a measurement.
{"formula": "Rb2NaTlBr4", "space_group": "P2/m", "property": "band gap", "method": {"name": "HSE06, without phonons or spin–orbit coupling, but for the values that name the coupling", "program": "dft", "known_error": "In our tests on ten halides of Tl or Pb, HSE06 without spin–orbit coupling missed the measured gap by 0.3 eV on average, either way."}, "notes": ["The change that spin–orbit coupling makes to the gap is from HSE06 made self-consistent with it.", "In our tests on five halides of Tl or Pb, HSE06's gap with the coupling was 0.4 to 1.0 eV narrower than the measured one.", "Coordinates of k are in the reciprocal axes of the conventional cell."], "values": {"band_gap_eV": 4.35, "gap_type": "indirect", "valence_top_at": "zone-boundary point k = (0, 0, 0.5)", "conduction_bottom_at": "zone-boundary point k = (0.5, 0, 0)", "least_direct_gap_eV": 4.49, "least_direct_gap_at": "zone-boundary point k = (0.5, 0, 0)", "band_gap_with_spin_orbit_eV": 4.14, "least_direct_gap_with_spin_orbit_eV": 4.28}, "structure": {"cell": {"a": 8.007, "b": 4.625, "c": 8.117, "beta": 109.11}, "sites": [["Rb", "1a", 0, 0, 0], ["Rb", "1f", 0, 0.5, 0.5], ["Na", "1e", 0.5, 0.5, 0], ["Tl", "1g", 0.5, 0, 0.5], ["Br", "2m", 0.2776, 0, 0.7734], ["Br", "2n", 0.2699, 0.5, 0.2386]], "relaxed_in": "r²SCAN+rVV10", "starting_structure": "a calculated one from the Alexandria database"}, "ground_state": {"method": "r²SCAN+rVV10", "program": "dft", "energy_above_hull_meV_per_atom": 38, "band_gap_eV": 3.83, "band_gap_with_spin_orbit_eV": 3.61, "magnetic_order": "none"}, "run_times": {"this_property": ["HSE06 single point with band energies, 2 runs (8 atoms): 5 s (12 k-points, bands at 1 k-point) and 9 s (16 k-points, bands at 3 k-points) on 16 vCPUs.", "HSE06+SOC single point with band energies (8 atoms, 12 k-points, bands at 1 k-point): 34 s on 16 vCPUs (Intel Xeon).", "Together these used 13 vCPU-minutes."]}}